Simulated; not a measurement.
{"formula": "Ca2NiIr3Sb4", "space_group": "P-4m2", "property": "optical response and colour of a metal", "method": {"name": "r²SCAN", "program": "dft", "known_error": "In our tests on 21 metals, its reflectance near 633 nm missed the measured one by 4 percentage points in the median, but by 19 to 28 in copper, TiN and AuAl₂, and in an earlier test by 38 in VN."}, "notes": ["The spectrum is that of independent particles, without local fields or spin–orbit coupling. The free electrons' damping isn't calculated, but taken as 0.1 eV. The transitions between bands are smeared by 0.1 eV, and their lifetimes, which would smooth peaks and dips, are left out.", "A reflectance is a flat surface's at normal incidence, and the colour is that of its mirror reflection in daylight. They and ε are means over polarisations. The film is free-standing and has that mean ε, and the sunlight is AM1.5G. The sphere is far smaller than the wavelength, and a value for a range is a mean over photon energy.", "The lowest plasmon is taken as the first energy at which ε₁ rises through zero with an ε₂ under 2, or under 5 if that zero is sharp. The strongest peak of energy loss can lie far higher. Over 8 eV ε₁ often grazes zero, so the plasmon can be many eV wide, and another zero could have counted. Its energy hasn't been tested against measurement."], "structure": {"cell": {"a": 4.513, "c": 10.434}, "sites": [["Ca", "2g", 0, 0.5, 0.243], ["Ni", "1a", 0, 0, 0], ["Ir", "1b", 0.5, 0.5, 0], ["Ir", "2g", 0, 0.5, 0.626], ["Sb", "1c", 0.5, 0.5, 0.5], ["Sb", "1d", 0, 0, 0.5], ["Sb", "2g", 0, 0.5, 0.8741]], "relaxed_in": "r²SCAN", "starting_structure": "a calculated one from the Alexandria database"}, "values": {"unscreened_plasma_energy_of_free_electrons_eV": 3.87, "least_unscreened_plasma_energy_over_polarisations_eV": 2.09, "polarisation_of_plasmon_and_onset": "across c", "lowest_plasmon_eV": 16.99, "interband_onset_eV": null, "reflectance_percent": {"450 nm": 38, "550 nm": 46, "633 nm": 51, "650 nm": 52}, "permittivity_at_633_nm": {"ε1": -3.2, "ε2": 10}, "interband_ε2": {"0.5 eV": 60, "0.75 eV": 49, "1 eV": 29, "1.25 eV": 26, "1.5 eV": 17, "2 eV": 9.9, "3 eV": 7.2, "5 eV": 8.3}, "plasmonic_quality_−ε1/ε2_at_633_nm": 0.31, "colour_CIELAB": {"L*": 74, "a*": 0, "b*": 10, "C*": 10}, "sunlight_absorbed_by_an_opaque_piece_percent": 43, "daylight_through_a_10_nm_film_percent": 41, "width_of_hyperbolic_range_eV": 0.0, "absorption_of_a_small_sphere_in_water_um2_per_um3": {"400 to 700 nm": 26, "700 to 1350 nm": 6.9}, "mean_interband_ε2_from_800_to_2500_nm": 35}, "ground_state": {"method": "r²SCAN", "program": "dft", "energy_above_hull_meV_per_atom": 84, "magnetic_order": "none"}, "notes_on_the_results": {"notes": ["The free electrons' plasma energy is 3.87 eV (4.5 across c and 2.1 along c). The plasmon is given for light polarised across c, where the crystal conducts best. That polarisation's ε₁ first rises through zero at 2.53 eV, but with an ε₂ of 8.5 that is too damped to count as a plasmon. The lowest zero that is sharp, or has little loss, is the plasmon at 16.99 eV.", "Up to 8 eV, the mean ε₂ of the transitions between bands has a local peak of 8.7 at 6.2 eV. For light polarised across c, the ε₂ of the transitions between bands is already over 1 at 0.3 eV, the lowest energy that is looked at, so no onset is given. A clear window, in which it stays under 1 just above the plasmon, is looked for only where the plasmon lies under 5 eV.", "At 633 nm, by axis, ε is −1.5 + 11i across c and −6.5 + 9.6i along c. Depending on the polarisation, it reflects 46% across c and 60% along c, a contrast of 13 points by the unrounded values.", "The absorption of a small sphere of it in water has no strong, clear peak between 0.5 and 5 eV. The sphere's plasmon needs ε₁ near −3.5 and a small ε₂.", "From 6.40 eV to 7.35 eV, ε₁ is negative for one polarisation and positive for another, and that is the widest of several such stretches. But to count as hyperbolic it has to be larger in size than ε₂ in both, and no such range is 0.05 eV wide. Within that stretch it comes nearest at 6.82 eV, where ε is −1.1 + 7.5i across c and 0.95 + 6.2i along c."]}, "run_times": {"this_property": ["r²SCAN single point with independent-particle optics (10 atoms, 294 k-points, 147-point k-mesh for the optics, 169 bands, k·p interpolation between the k-points): 3.1 min on 4 vCPUs (Intel Xeon)."]}}